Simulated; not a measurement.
{"formula": "Y4Hf3O12", "space_group": "P-1", "property": "surface energy and band edges", "of": {"face": "(1 1 2)", "termination": "O, with O at 0.12 Å and 4 O at 0.30 Å beneath it as cut"}, "method": {"name": "r²SCAN on a slab, with HSE06 for the band edges that are marked so", "program": "dft", "known_error": "In our tests on ten faces, ionisation energies were on average 0.4 eV off in HSE06 and 0.8 in r²SCAN, and up to 1.1 and 1.7 too low (MgO), and seven faces' affinities 0.3 and 0.4 eV off on average, and up to 0.9 and 1.2; the surface energy is untested."}, "notes": ["The band edges are the crystal's own, and leave out the face's states in the gap.", "The cut breaks 9.8 Y–O (2.23 to 2.41 Å) and 4.9 Hf–O (2.10 to 2.17 Å) bonds per nm², for the two new faces together.", "The slab is bare and stoichiometric. A learned potential (PET-OMat) chose its cut and starting positions, from which r²SCAN relaxed it, with its middle held. A reconstruction may have been missed.", "The values leave out spin–orbit coupling.", "The remaining notes are on the crystal's structure and ground state.", "The gap in r²SCAN is typically 20 to 30% too narrow, by our tests."], "caution": "The crystal's structure or ground state is in some doubt; see the notes after the results.", "values": {"surface_energy_J_per_m2": 0.98, "ionisation_energy_eV": 6.65, "electron_affinity_eV": 1.6, "ionisation_energy_hse06_eV": 7.35, "electron_affinity_hse06_eV": 1.24, "gap_at_face_eV": 4.54, "filled_surface_states_above_valence_top_eV": 0.33, "empty_surface_states_below_conduction_bottom_eV": 0.18, "tensile_surface_stress_averaged_over_directions_N_per_m": 3.0, "outer_atoms_move_out_from_slab_middle_A": {"O": -0.38}}, "structure": {"cell": {"a": 6.336, "b": 6.432, "c": 12.714, "alpha": 99.26, "beta": 99.21, "gamma": 99.31}, "sites": [["Y", "2i", 0.1139, 0.1332, 0.4016], ["Y", "2i", 0.1909, 0.3888, 0.6822], ["Y", "2i", 0.2045, 0.3902, 0.1815], ["Y", "2i", 0.358, 0.6951, 0.9483], ["Hf", "2i", 0.1073, 0.1426, 0.9055], ["Hf", "2i", 0.3525, 0.6708, 0.4476], ["Hf", "2i", 0.4911, 0.9929, 0.7467], ["O", "2i", 0.0647, 0.8337, 0.9622], ["O", "2i", 0.0698, 0.4129, 0.8426], ["O", "2i", 0.0916, 0.8182, 0.4615], ["O", "2i", 0.0952, 0.4338, 0.343], ["O", "2i", 0.1796, 0.0545, 0.7165], ["O", "2i", 0.1851, 0.0328, 0.2039], ["O", "2i", 0.3132, 0.402, 0.028], ["O", "2i", 0.3287, 0.423, 0.534], ["O", "2i", 0.4223, 0.076, 0.9046], ["O", "2i", 0.4263, 0.7005, 0.2944], ["O", "2i", 0.4273, 0.6835, 0.7783], ["O", "2i", 0.476, 0.1161, 0.4106]], "relaxed_in": "r²SCAN", "starting_structure": "a guess, made by putting other elements into another crystal's structure, and relaxing or resizing it with learned potentials", "slab": {"atoms": 228, "thickness_A": 18.2, "surface_cell": {"a": 9.73, "b": 16.8, "gamma": 90.5}}}, "ground_state": {"method": "r²SCAN", "program": "dft", "energy_above_hull_meV_per_atom": 10, "magnetic_order": "none"}, "notes_on_the_results": {"notes": ["Relaxing forms new Hf–O bonds of 2.18 Å in place of severed ones.", "The remaining notes are on the crystal's structure and ground state.", "The crystal lies 10 meV per atom above another structure of this formula, one from our own calculations in space group P-1 too but with its atoms arranged differently."]}, "run_times": {"this_property": ["The learned potential PET-OMat, first guess at the structure, which DFT may not use (38 atoms): 11 s on 4 vCPUs (AMD EPYC).", "The learned potential PET-OMat, screening and relaxations of candidate slabs, 4 runs: from 88 s (at most 128 atoms, 1 face) to 8.1 min (at most 128 atoms, 12 faces) on 16 vCPUs, summing to 17 min.", "r²SCAN relaxation in a fixed cell, 8 runs (cell with vacuum): from 21 s (38 atoms, 9 k-points, 7 steps) to 2.8 min (228 atoms, 2 k-points, 5 steps) on 16 vCPUs, summing to 10 min.", "r²SCAN single point, 14 runs: from 14 s (76 atoms, 2 k-points, cell with vacuum) to 3.6 min (228 atoms, 6 k-points, cell with vacuum) on 16 vCPUs, summing to 12 min.", "r²SCAN single point (38 atoms, 4 k-points, cell with vacuum): 23 s on 4 vCPUs (AMD EPYC).", "r²SCAN single point with band energies, 5 runs: from 12 s (38 atoms, 18 k-points, bands at 1 k-point) to 9.0 min (228 atoms, 6 k-points, bands at 14 k-points, cell with vacuum) on 16 vCPUs, summing to 15 min.", "r²SCAN single point with band energies (38 atoms, 12 k-points, bands at 1 k-point): 22 s on 4 vCPUs (AMD EPYC).", "HSE06 single point with band energies (38 atoms, 12 k-points, bands at 6 k-points): 51 s on 16 vCPUs (Intel Xeon).", "HSE06 single point, 4 runs (cell with vacuum): from 31 s (38 atoms, 4 k-points) to 6.5 min (152 atoms, 2 k-points) on 16 vCPUs (AMD EPYC), summing to 9.8 min.", "Together these used 17 vCPU-hours.", "These runs were for 4 cuts of its faces together."]}}